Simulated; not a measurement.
{"formula": "CuFeO2", "space_group": "R-3m", "property": "surface energy and band edges", "of": {"face": "(0 1 -1 5)", "termination": "half a plane of FeO, with half a plane of O at 0.11 Å and Cu at 1.08 Å beneath it as cut"}, "method": {"name": "r²SCAN+U (U = 2.5 eV on Fe) on a slab", "program": "dft"}, "notes": ["The cut isn't flat, but goes round some atoms.", "With a U, the d or f electrons at a face may have several states, and no other was sought.", "The slab is bare and stoichiometric. A learned potential (PET-OMat) chose its cut and starting positions, from which r²SCAN+U relaxed it, with its middle held.", "The remaining notes are on the crystal's structure and ground state.", "r²SCAN binds monovalent Cu in oxides too weakly against divalent Cu and the metal, by about 0.1 eV for each Cu atom in our test against measurement. So it makes Cu₂O unstable against CuO and Cu, though the real one is stable.", "In our tests on oxides, the gap in r²SCAN with a U missed measured ones by 0.5 eV on average, and was about as often too wide as too narrow.", "r²SCAN+U can choose the wrong magnetic order, or give one to a crystal that really has none."], "caution": "Some of these results are doubtful; see the notes after them.", "values": {"surface_energy_J_per_m2": null, "ionisation_energy_eV": null, "electron_affinity_eV": null}, "structure": {"cell": {"a": 3.04, "c": 17.134}, "sites": [["Cu", "3a", 0, 0, 0], ["Fe", "3b", 0, 0, 0.5], ["O", "6c", 0, 0, 0.1066]], "relaxed_in": "r²SCAN+U (U = 2.5 eV on Fe)", "starting_structure": "a measured one from the Crystallography Open Database", "slab": {"atoms": 96, "thickness_A": 25.1, "surface_cell": {"a": 3.03, "b": 14.41, "gamma": 90.0}}}, "ground_state": {"method": "r²SCAN+U", "program": "dft", "energy_above_hull_meV_per_atom": 12, "magnetic_order": "antiferromagnetic"}, "notes_on_the_results": {"notes": ["The slab, or the cell that it's set against, may not have kept the crystal's state of spins and orbitals, since the slab has under a quarter of that cell's gap. So its figures are unreliable, and none is given as a value.", "The cut breaks 9.2 Fe–O (2.03 Å) and 4.6 Cu–O (1.82 to 1.83 Å) bonds per nm², for the two new faces together.", "The remaining notes are on the crystal's structure and ground state.", "In its magnetic order, a distortion strains the crystal by up to 0.2%, which is averaged out in the structure that is given."], "on_the_method": {"known_error": "None applies, since it gives no value."}}, "run_times": {"this_property": ["The learned potential PET-OMat, first guess at the structure, which DFT may not use (16 atoms): 13 s on 4 vCPUs (Intel Xeon).", "The learned potential PET-OMat, screening and relaxations of candidate slabs, 5 runs: from 7 s (at most 96 atoms) to 4.7 min (at most 96 atoms, 8 faces) on 16 vCPUs (AMD EPYC), summing to 11 min.", "r²SCAN+U relaxation in a fixed cell, 8 runs (spin-polarised, cell with vacuum): from 2.1 min (80 atoms, 9 k-points, 5 steps) to 8.8 min (176 atoms, 6 k-points, 4 steps) on 16 vCPUs (AMD EPYC), summing to 41 min.", "r²SCAN+U single point, 14 runs (spin-polarised): from 29 s (16 atoms, 224 k-points) to 7.2 min (176 atoms, 9 k-points, cell with vacuum) on 16 vCPUs (AMD EPYC), summing to 45 min.", "r²SCAN+U single point with band energies, 5 runs (spin-polarised): from 14 s (16 atoms, 120 k-points, bands at 1 k-point) to 18 min (96 atoms, 20 k-points, bands at 23 k-points, cell with vacuum) on 16 vCPUs (AMD EPYC), summing to 52 min.", "r²SCAN+U single point with band energies (16 atoms, 48 k-points, bands at 1 k-point, spin-polarised): 24 s on 4 vCPUs (AMD EPYC).", "HSE06 single point with band energies (16 atoms, 48 k-points, bands at 5 k-points, spin-polarised): 69 s on 16 vCPUs (AMD EPYC).", "HSE06 single point, with its SCF unconverged, 3 runs (spin-polarised, cell with vacuum): from 21 min (80 atoms, 4 k-points) to 32 min (64 atoms, 12 k-points) on 32 vCPUs (AMD EPYC), summing to 81 min.", "HSE06 single point (80 atoms, 4 k-points, spin-polarised, cell with vacuum): 93 min on 32 vCPUs (AMD EPYC).", "HSE06 single point, unfinished, 2 runs (64 atoms, 12 k-points, spin-polarised, cell with vacuum): 5.0 h each on 32 vCPUs (AMD EPYC).", "Together these used 453 vCPU-hours.", "These runs were for 4 cuts of its faces together."]}}